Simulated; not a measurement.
{"formula": "TiPt5Zn2", "space_group": "I4/mmm", "property": "optical response and colour of a metal", "method": {"name": "r²SCAN", "program": "dft", "known_error": "In our tests on 21 metals, its reflectance near 633 nm missed the measured one by 4 percentage points in the median, but by 19 to 28 in copper, TiN and AuAl₂, and in an earlier test by 38 in VN."}, "notes": ["The spectrum is that of independent particles, without local fields or spin–orbit coupling. The free electrons' damping isn't calculated, but taken as 0.1 eV. The transitions between bands are smeared by 0.1 eV, and their lifetimes, which would smooth peaks and dips, are left out.", "A reflectance is a flat surface's at normal incidence, and the colour is that of its mirror reflection in daylight. They and ε are means over polarisations. The film is free-standing and has that mean ε, and the sunlight is AM1.5G. The sphere is far smaller than the wavelength, and a value for a range is a mean over photon energy. The dip is the lowest clear local minimum from 390 to 750 nm, and its place is only rough.", "The lowest plasmon is taken as the first energy at which ε₁ rises through zero with an ε₂ under 2, or under 5 if that zero is sharp. The strongest peak of energy loss can lie far higher. Over 8 eV ε₁ often grazes zero, so the plasmon can be many eV wide, and another zero could have counted. Its energy hasn't been tested against measurement."], "values": {"unscreened_plasma_energy_of_free_electrons_eV": 3.78, "least_unscreened_plasma_energy_over_polarisations_eV": 3.66, "polarisation_of_plasmon_and_onset": "none, as they are those of the mean ε", "lowest_plasmon_eV": 20.79, "interband_onset_eV": null, "reflectance_percent": {"450 nm": 60, "550 nm": 62, "633 nm": 65, "650 nm": 65}, "permittivity_at_633_nm": {"ε1": 1.2, "ε2": 42}, "dip_in_reflectance": {"wavelength_nm": 450, "reflectance_percent": 60}, "interband_ε2": {"0.5 eV": 52, "0.75 eV": 40, "1 eV": 21, "1.25 eV": 24, "1.5 eV": 35, "2 eV": 40, "3 eV": 25, "5 eV": 5.9}, "colour_CIELAB": {"L*": 83, "a*": 2, "b*": 2, "C*": 3}, "sunlight_absorbed_by_an_opaque_piece_percent": 39, "daylight_through_a_10_nm_film_percent": 12, "width_of_hyperbolic_range_eV": 0.0, "absorption_of_a_small_sphere_in_water_um2_per_um3": {"400 to 700 nm": 8.8, "700 to 1350 nm": 2.7}, "mean_interband_ε2_from_800_to_2500_nm": 32}, "structure": {"cell": {"a": 3.963, "c": 14.925}, "sites": [["Ti", "2a", 0, 0, 0], ["Pt", "2b", 0, 0, 0.5], ["Pt", "8g", 0, 0.5, 0.1298], ["Zn", "4e", 0, 0, 0.2527]], "relaxed_in": "r²SCAN", "starting_structure": "a calculated one from the Alexandria database"}, "ground_state": {"method": "r²SCAN", "program": "dft", "energy_above_hull_meV_per_atom": 30, "magnetic_order": "none"}, "notes_on_the_results": {"notes": ["The free electrons' plasma energy is 3.78 eV (3.7 across c and 4.0 along c). The mean ε₁ first rises through zero at 0.89 eV, but with an ε₂ of 27 that is too damped to count as a plasmon. The lowest zero that is sharp, or has little loss, is the plasmon at 20.79 eV.", "Up to 8 eV, the mean ε₂ of the transitions between bands has a local peak of 50 at 1.7 eV. It is already over 1 at 0.3 eV, the lowest energy that is looked at, so no onset is given. A clear window, in which it stays under 1 just above the plasmon, is looked for only where the plasmon lies under 5 eV.", "At 633 nm, by axis, ε is 9.2 + 43i across c and −15 + 39i along c. Depending on the polarisation, it reflects 63% across c and 71% along c, a contrast of 8 points.", "The absorption of a small sphere of it in water has no strong, clear peak between 0.5 and 5 eV, but rises to 82 μm² per μm³ by 5 eV. The sphere's plasmon needs ε₁ near −3.5 and a small ε₂.", "From 1.73 eV to 2.43 eV, ε₁ is negative for one polarisation and positive for another, and that is the widest of several such stretches. But to count as hyperbolic it has to be larger in size than ε₂ in both, and no such range is 0.05 eV wide. Within that stretch it comes nearest at 1.88 eV, where ε is 14 + 42i across c and −16 + 48i along c."]}, "run_times": {"this_property": ["r²SCAN single point with independent-particle optics (8 atoms, 512 k-points, 131 bands, k·p interpolation between the k-points): 97 s on 4 vCPUs (AMD EPYC)."]}}